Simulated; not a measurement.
{"formula": "Pd", "space_group": "Fm-3m", "property": "dilute substitutional solute", "of": {"solute": "Co"}, "method": {"name": "r²SCAN supercell, relaxed in a fixed cell and corrected for its strain", "program": "dft", "known_error": "In pure non-magnetic metals, plain r²SCAN missed 22 measured heats of solution by 0.13 eV on average and up to 0.5, 32 changes of volume by 0.6 Å³ and up to 3.8, with transition metals' the worst, and 18 bindings with a vacancy by 0.07 eV and up to 0.2, and all three heats at saturation were 0.3 to 0.7 eV too high; no magnet was checked in this functional."}, "notes": ["One atom of Co took the place of one of Pd in a ferromagnetic supercell of 48 atoms that repeats every 9.6 Å, and the atoms were relaxed in the fixed cell.", "No site between the atoms was calculated. Each relaxation kept its starting symmetry, so a lower form with less would have been missed. Zero-point motion and the entropy of vibrations are left out."], "caution": "Some of these results are doubtful; see the notes after them.", "structure": {"cell": {"a": 3.912}, "sites": [["Pd", "4a", 0, 0, 0]], "relaxed_in": "r²SCAN", "starting_structure": "a measured one from the Crystallography Open Database"}, "values": {"replaces": "Pd", "heat_of_solution_from_its_element_eV": -0.16, "heat_of_solution_at_saturation_eV": 0.03, "change_of_volume_Å3_per_solute_atom": -2.9, "solute_moment_μB": 2.4}, "ground_state": {"method": "r²SCAN", "program": "dft", "energy_above_hull_meV_per_atom": 0, "magnetic_order": "ferromagnetic"}, "notes_on_the_results": {"notes": ["Its heat of solution is −0.16 eV, counted from ferromagnetic fcc Co (space group Fm-3m, lower in r²SCAN than its usual form), so dissolving it gives off heat. At saturation the heat is 0.03 eV, with a chemical potential, counted from the element at 0 K, of −0.19 eV for Co, in equilibrium with solid CoPd₈ from OQMD. With little or no cost even then, it may dissolve far beyond the dilute limit, or form a compound that isn't listed. r²SCAN puts the magnetic metal Co too low in energy beside many of its compounds, so a heat that is counted from it may be some tenths of an eV too high, above all where the solute loses its moment.", "Relaxing moves the nearest atoms: 12 Pd by 0.04 Å inwards on average. By the cell's stress and the host's bulk modulus, each atom of Co would shrink the crystal by 2.9 Å³, or 19% of a mean atom's volume. The Co has a moment of 2.39 μB, along the host's. It changes the crystal's net moment by +1.19 μB.", "The real host may have no moments, and any that they induce on the solute would then be false too.", "The remaining notes are on the crystal's structure and ground state.", "Learned potentials relaxed some other structures of this formula and put them higher, and DFT didn't calculate them, so one may still be lower.", "DFT often gives a metal weak moments that the real one lacks, so this one's may not be real."]}, "run_times": {"this_property": ["Choice of a supercell: 4 s on 16 vCPUs (AMD EPYC).", "r²SCAN single point, 3 runs (1 atom, 10,368 k-points, spin-polarised): 42 to 52 s each on 4 vCPUs (AMD EPYC), summing to 2.3 min.", "r²SCAN single point, 3 runs (48 atoms, spin-polarised): from 93 s (3×3×3 k-mesh) to 8.9 min (6×6×6 k-mesh) on 16 vCPUs, summing to 12 min.", "r²SCAN relaxation in a fixed cell, 2 runs (48 atoms, 3×3×3 k-mesh, spin-polarised): 64 s (3 steps) and 2.3 min (4 steps) on 16 vCPUs (AMD EPYC).", "Together these used 4.3 vCPU-hours.", "Its runs, timed or not, include those on the perfect crystal, but not any shared ones behind its elements' energies and its competing phases."]}}